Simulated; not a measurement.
{"material": "monolayer PdSe₂ on Tl(0001)", "family": "contacts to monolayer semiconductors", "design": {"channel": "PdSe2", "contact": "Tl", "face": null}, "system": "monolayer PdSe₂ on Tl(0001)", "channel": "PdSe₂", "contact": "Tl", "contact_structure": "hcp", "contact_face": "(0001)", "method": "One unstrained sheet on a slab of the contact, relaxed in r²SCAN+rVV10 by our DFT code, with 0.1 eV of Gaussian smearing, from a structure that the learned potential PET-MAD had chosen and relaxed. The Fermi level and the electrostatic potential are from r²SCAN+rVV10 single points in our DFT code. The work of separation is from r²SCAN+rVV10 single points on the whole and its two parts, in our DFT code. The free sheet's HSE06 band edges, from our DFT code, with corrections for spin–orbit coupling and the k-mesh from r²SCAN+rVV10 in VASP 6.6.1 (our patched build), are placed by the electrostatic potential at the sheet's innermost atoms. The values are the cells' weighted mean. The sheet can shift the work function even of this contact's underside, so that is taken from a single point on each bare slab, with the contact's atoms left in place, in r²SCAN+rVV10 in our DFT code. The change in the vacuum level is counted from that bare underside too, so it includes any change that the sheet makes by moving the contact's top atoms.", "check_against_measurements": {"summary": "Against published spectra of 18 monolayers on clean conductors (such as those of Bruix et al.), hole barriers were 0.20 eV off (root mean square, and 0.64 at worst), and the change from one channel to another 0.13 eV off, while three monolayer transistors' electron barriers (Xing et al. and Liu et al.) were 0.16 to 0.63 eV under the calculated ones. The change from one contact to another is much less sure: in those spectra it was 0.23 eV off, no better than predicting no change (0.20), and in devices, mostly of thicker flakes that were calculated as one sheet, it was 0.34 eV off against 0.42, a gain that rests on one laboratory's series, with only 5 of 14 large calculated changes measured at half their size or more. One more measured contact gave no result, as its relaxation didn't settle. A later comparison, with one spectrum each of MoSSe, WSSe, PtTe₂, phosphorene, arsenene and PbI₂ (such as that of Sakano et al.), was worse: their hole barriers were 0.38 eV off (0.73 for phosphorene), and a change of channel 0.41 eV, against 0.73 for predicting none. Beyond those, only the dichalcogenides of Mo and W, PtSe₂, InSe and GaSe were compared. The other properties, the metallic compounds and most of the other contacts weren't.", "properties": {"electron barrier": {"bar": "missed, with an error of 0.23 eV in a change of contact in spectra, against 0.20 for predicting no change, though it met the bar in devices and, over all the spectra, for a change of channel", "least_change_taken_as_resolved": "0.45 eV"}, "hole barrier": {"bar": "missed, with an error of 0.23 eV in a change of contact in spectra, against 0.20 for predicting no change, though it met the bar in devices and, over all the spectra, for a change of channel", "least_change_taken_as_resolved": "0.45 eV"}}, "failed": {"a barrier's change between two contacts, against spectra": "an error in a change of 0.23 eV, against a bar of 0.40 and 0.20 for predicting no change, though it beat that against devices"}}, "limits": "This is an ideal, clean and static contact to an undoped sheet, unlike a metal that is evaporated straight onto one. The free sheet's edges are moved rigidly, which leaves out the contact's screening of the gap and the mixing of their states. Barriers read from transistors can be far lower. Only pure Fe, Co and Ni have spin, and no charge density wave is looked for, though a contact's free top layer can relax into one. A thin slab's work function and the change in its vacuum level swing with its thickness, and the sheet can settle differently on each slab. Here the two slabs' changes are 0.03 eV apart (1.0% of the work function).", "definitions": "The electron barrier is the sheet's conduction edge less the Fermi level, and the hole barrier the Fermi level less its valence edge. The spacing is between the two facing planes of atoms. The work of separation parts the two without letting either relax.", "free_sheet": {"structure": "pentagonal", "lattice_A": [5.642, 5.847], "ionisation_energy_eV": 5.971, "electron_affinity_eV": 3.726}, "values": {"electron_barrier_eV": null, "hole_barrier_eV": null, "work_function_of_slab_underside_eV": 3.558, "vacuum_level_change_on_adding_sheet_eV": 0.883, "rigid_work_of_separation_J_per_m2": 0.572, "spacing_between_outer_planes_A": 2.717}, "cells": [{"contact_thickness": "4 planes", "contact_strains": [0.0278, 0.0038], "area_A2": 164.92, "weight": 0.5, "values": {"electron_barrier_eV": null, "hole_barrier_eV": null, "work_function_of_slab_underside_eV": 3.571, "vacuum_level_change_on_adding_sheet_eV": 0.865, "rigid_work_of_separation_J_per_m2": 0.548, "spacing_between_outer_planes_A": 2.745}, "largest_force_eV_per_A": 0.033, "structure_from_learned_potential": {"cell_A": [[-11.283, 5.847, 0.0], [-5.642, -11.693, 0.0], [0.0, 0.0, 26.721]], "symbols": ["Se", "Se", "Pd", "Pd", "Se", "Se", "Se", "Se", "Pd", "Pd", "Se", "Se", "Se", "Se", "Pd", "Pd", "Se", "Se", "Se", "Se", "Pd", "Pd", "Se", "Se", "Se", "Se", "Pd", "Pd", "Se", "Se", "Tl", "Tl", "Tl", "Tl", "Tl", "Tl", "Tl", "Tl", "Tl", "Tl", "Tl", "Tl", "Tl", "Tl", "Tl", "Tl", "Tl", "Tl", "Tl", "Tl", "Tl", "Tl", "Tl", "Tl", "Tl", "Tl", "Tl", "Tl", "Tl", "Tl", "Tl", "Tl", "Tl", "Tl", "Tl", "Tl", "Tl", "Tl", "Tl", "Tl", "Tl", "Tl", "Tl", "Tl", "Tl", "Tl", "Tl", "Tl", "Tl", "Tl", "Tl", "Tl", "Tl", "Tl", "Tl", "Tl", "Tl", "Tl", "Tl", "Tl"], "positions_A": [[-21.988, -13.428, 19.706], [-20.405, -10.52, 19.617], [-19.809, -12.745, 18.823], [-16.937, -9.829, 18.795], [-19.168, -9.144, 18.084], [-17.601, -12.047, 18.024], [-22.026, -7.624, 19.532], [-20.415, -4.701, 19.655], [-19.805, -6.905, 18.809], [-16.923, -3.981, 18.952], [-19.14, -3.315, 18.188], [-17.537, -6.221, 18.214], [-16.322, -13.449, 19.483], [-14.732, -10.576, 19.544], [-14.144, -12.752, 18.615], [-11.296, -9.822, 18.788], [-13.526, -9.123, 18.08], [-11.889, -12.056, 17.965], [-16.334, -7.646, 19.708], [-14.708, -4.677, 19.721], [-14.157, -6.906, 18.879], [-11.302, -3.973, 18.717], [-13.58, -3.315, 18.102], [-11.942, -6.242, 18.111], [-10.705, -7.608, 19.64], [-9.091, -4.646, 19.52], [-8.511, -6.904, 18.817], [-5.651, -4.003, 18.699], [-7.873, -3.331, 17.908], [-6.264, -6.288, 18.069], [-0.156, 0.031, 15.19], [-3.462, -1.085, 15.584], [-4.354, -4.586, 15.647], [-5.223, -8.121, 15.394], [-6.149, 1.302, 15.211], [-6.779, -2.288, 15.081], [-7.97, -5.777, 15.262], [-8.495, -9.366, 15.183], [-8.9, 3.516, 15.254], [-9.503, -0.128, 15.63], [-10.568, -3.452, 15.594], [-11.134, -7.0, 15.221], [-12.057, 2.27, 15.19], [-13.224, -1.125, 15.192], [-13.843, -4.698, 15.236], [-1.379, -1.559, 12.45], [-4.764, -2.728, 12.45], [-5.516, -6.236, 12.45], [-6.268, -9.744, 12.45], [-7.397, -0.39, 12.45], [-8.149, -3.898, 12.45], [-8.901, -7.406, 12.45], [-4.012, 0.78, 12.45], [-10.029, 1.949, 12.45], [-10.782, -1.559, 12.45], [-11.534, -5.067, 12.45], [-6.644, 3.118, 12.45], [-13.414, 0.78, 12.45], [-14.167, -2.728, 12.45], [-14.919, -6.236, 12.45], [0.0, 0.0, 9.76], [-3.385, -1.169, 9.76], [-4.137, -4.677, 9.76], [-4.889, -8.185, 9.76], [-6.018, 1.169, 9.76], [-6.77, -2.339, 9.76], [-7.522, -5.847, 9.76], [-8.274, -9.354, 9.76], [-8.65, 3.508, 9.76], [-9.403, 0.0, 9.76], [-10.155, -3.508, 9.76], [-10.907, -7.016, 9.76], [-12.035, 2.339, 9.76], [-12.788, -1.169, 9.76], [-13.54, -4.677, 9.76], [-1.379, -1.559, 7.0], [-4.764, -2.728, 7.0], [-5.516, -6.236, 7.0], [-6.268, -9.744, 7.0], [-7.397, -0.39, 7.0], [-8.149, -3.898, 7.0], [-8.901, -7.406, 7.0], [-4.012, 0.78, 7.0], [-10.029, 1.949, 7.0], [-10.782, -1.559, 7.0], [-11.534, -5.067, 7.0], [-6.644, 3.118, 7.0], [-13.414, 0.78, 7.0], [-14.167, -2.728, 7.0], [-14.919, -6.236, 7.0]]}, "structure_after_dft": {"cell_A": [[-11.283, 5.847, 0.0], [-5.642, -11.693, 0.0], [0.0, 0.0, 26.721]], "symbols": ["Se", "Se", "Pd", "Pd", "Se", "Se", "Se", "Se", "Pd", "Pd", "Se", "Se", "Se", "Se", "Pd", "Pd", "Se", "Se", "Se", "Se", "Pd", "Pd", "Se", "Se", "Se", "Se", "Pd", "Pd", "Se", "Se", "Tl", "Tl", "Tl", "Tl", "Tl", "Tl", "Tl", "Tl", "Tl", "Tl", "Tl", "Tl", "Tl", "Tl", "Tl", "Tl", "Tl", "Tl", "Tl", "Tl", "Tl", "Tl", "Tl", "Tl", "Tl", "Tl", "Tl", "Tl", "Tl", "Tl", "Tl", "Tl", "Tl", "Tl", "Tl", "Tl", "Tl", "Tl", "Tl", "Tl", "Tl", "Tl", "Tl", "Tl", "Tl", "Tl", "Tl", "Tl", "Tl", "Tl", "Tl", "Tl", "Tl", "Tl", "Tl", "Tl", "Tl", "Tl", "Tl", "Tl"], "positions_A": [[-21.987, -13.459, 19.586], [-20.466, -10.555, 19.525], [-19.816, -12.75, 18.713], [-16.952, -9.83, 18.704], [-19.195, -9.154, 17.99], [-17.602, -12.045, 17.941], [-22.035, -7.649, 19.428], [-20.436, -4.735, 19.576], [-19.814, -6.918, 18.705], [-16.935, -3.996, 18.824], [-19.156, -3.325, 18.094], [-17.547, -6.235, 18.109], [-16.302, -13.489, 19.373], [-14.764, -10.607, 19.478], [-14.145, -12.754, 18.485], [-11.302, -9.83, 18.69], [-13.542, -9.139, 18.012], [-11.886, -12.048, 17.851], [-16.331, -7.662, 19.622], [-14.727, -4.694, 19.596], [-14.165, -6.913, 18.773], [-11.316, -3.985, 18.575], [-13.591, -3.297, 17.97], [-11.959, -6.244, 17.988], [-10.698, -7.618, 19.534], [-9.108, -4.67, 19.375], [-8.519, -6.917, 18.687], [-5.672, -4.003, 18.546], [-7.874, -3.301, 17.698], [-6.282, -6.28, 17.906], [-0.014, 0.016, 15.084], [-3.307, -1.108, 15.393], [-4.202, -4.7, 15.394], [-4.978, -8.204, 15.37], [-5.968, 1.317, 15.134], [-6.605, -2.271, 15.06], [-7.722, -5.786, 15.124], [-8.288, -9.386, 15.062], [-8.731, 3.532, 15.124], [-9.3, -0.084, 15.434], [-10.402, -3.504, 15.459], [-10.897, -7.046, 15.155], [-11.92, 2.288, 15.177], [-12.916, -1.168, 15.06], [-13.632, -4.753, 15.132], [-1.379, -1.559, 12.466], [-4.764, -2.728, 12.466], [-5.516, -6.236, 12.466], [-6.268, -9.744, 12.466], [-7.397, -0.39, 12.466], [-8.149, -3.898, 12.466], [-8.901, -7.406, 12.466], [-4.012, 0.78, 12.466], [-10.029, 1.949, 12.466], [-10.782, -1.559, 12.466], [-11.534, -5.067, 12.466], [-6.644, 3.118, 12.466], [-13.414, 0.78, 12.466], [-14.167, -2.728, 12.466], [-14.919, -6.236, 12.466], [0.0, 0.0, 9.883], [-3.385, -1.169, 9.883], [-4.137, -4.677, 9.883], [-4.889, -8.185, 9.883], [-6.018, 1.169, 9.883], [-6.77, -2.339, 9.883], [-7.522, -5.847, 9.883], [-8.274, -9.354, 9.883], [-8.65, 3.508, 9.883], [-9.403, 0.0, 9.883], [-10.155, -3.508, 9.883], [-10.907, -7.016, 9.883], [-12.035, 2.339, 9.883], [-12.788, -1.169, 9.883], [-13.54, -4.677, 9.883], [-1.379, -1.559, 7.205], [-4.764, -2.728, 7.205], [-5.516, -6.236, 7.205], [-6.268, -9.744, 7.205], [-7.397, -0.39, 7.205], [-8.149, -3.898, 7.205], [-8.901, -7.406, 7.205], [-4.012, 0.78, 7.205], [-10.029, 1.949, 7.205], [-10.782, -1.559, 7.205], [-11.534, -5.067, 7.205], [-6.644, 3.118, 7.205], [-13.414, 0.78, 7.205], [-14.167, -2.728, 7.205], [-14.919, -6.236, 7.205]]}}, {"contact_thickness": "5 planes", "contact_strains": [0.0278, 0.0038], "area_A2": 164.92, "weight": 0.5, "values": {"electron_barrier_eV": null, "hole_barrier_eV": null, "work_function_of_slab_underside_eV": 3.545, "vacuum_level_change_on_adding_sheet_eV": 0.9, "rigid_work_of_separation_J_per_m2": 0.597, "spacing_between_outer_planes_A": 2.688}, "largest_force_eV_per_A": 0.028, "structure_from_learned_potential": {"cell_A": [[-11.283, 5.847, 0.0], [-5.642, -11.693, 0.0], [0.0, 0.0, 29.468]], "symbols": ["Se", "Se", "Pd", "Pd", "Se", "Se", "Se", "Se", "Pd", "Pd", "Se", "Se", "Se", "Se", "Pd", "Pd", "Se", "Se", "Se", "Se", "Pd", "Pd", "Se", "Se", "Se", "Se", "Pd", "Pd", "Se", "Se", "Tl", "Tl", "Tl", "Tl", "Tl", "Tl", "Tl", "Tl", "Tl", "Tl", "Tl", "Tl", "Tl", "Tl", "Tl", "Tl", "Tl", "Tl", "Tl", "Tl", "Tl", "Tl", "Tl", "Tl", "Tl", "Tl", "Tl", "Tl", "Tl", "Tl", "Tl", "Tl", "Tl", "Tl", "Tl", "Tl", "Tl", "Tl", "Tl", "Tl", "Tl", "Tl", "Tl", "Tl", "Tl", "Tl", "Tl", "Tl", "Tl", "Tl", "Tl", "Tl", "Tl", "Tl", "Tl", "Tl", "Tl", "Tl", "Tl", "Tl", "Tl", "Tl", "Tl", "Tl", "Tl", "Tl", "Tl", "Tl", "Tl", "Tl", "Tl", "Tl", "Tl", "Tl", "Tl"], "positions_A": [[-11.459, -5.342, 22.212], [-9.872, -2.471, 22.262], [-9.288, -4.645, 21.327], [-6.442, -1.714, 21.491], [-8.675, -1.012, 20.794], [-7.036, -3.946, 20.665], [-11.479, 0.459, 22.434], [-9.855, 3.424, 22.468], [-9.304, 1.202, 21.606], [-6.443, 4.134, 21.452], [-8.725, 4.79, 20.854], [-7.088, 1.868, 20.84], [-5.888, -5.361, 22.236], [-4.282, -2.444, 22.368], [-3.665, -4.643, 21.52], [-0.783, -1.72, 21.688], [-2.996, -1.052, 20.913], [-1.394, -3.957, 20.938], [-5.851, 0.493, 22.36], [-4.23, 3.46, 22.249], [-3.654, 1.203, 21.544], [-0.792, 4.103, 21.418], [-3.016, 4.771, 20.627], [-1.405, 1.814, 20.808], [-0.206, 0.525, 22.451], [1.375, 3.438, 22.347], [1.971, 1.209, 21.563], [4.846, 4.123, 21.517], [2.616, 4.807, 20.807], [4.177, 1.902, 20.754], [-0.402, 0.051, 18.129], [-3.646, -1.204, 17.925], [-4.262, -4.624, 18.343], [-5.199, -8.089, 18.382], [-6.28, 1.179, 17.952], [-6.933, -2.205, 17.948], [-7.61, -5.784, 17.827], [-8.775, -9.307, 18.012], [-9.008, 3.502, 17.976], [-9.69, 0.026, 18.002], [-10.296, -3.634, 18.384], [-11.378, -6.958, 18.33], [-12.235, 2.356, 17.932], [-12.844, -1.27, 17.928], [-14.084, -4.626, 17.95], [-1.379, -1.559, 15.186], [-4.764, -2.728, 15.186], [-5.516, -6.236, 15.186], [-6.268, -9.744, 15.186], [-7.397, -0.39, 15.186], [-8.149, -3.898, 15.186], [-8.901, -7.406, 15.186], [-4.012, 0.78, 15.186], [-10.029, 1.949, 15.186], [-10.782, -1.559, 15.186], [-11.534, -5.067, 15.186], [-6.644, 3.118, 15.186], [-13.414, 0.78, 15.186], [-14.167, -2.728, 15.186], [-14.919, -6.236, 15.186], [0.0, 0.0, 12.467], [-3.385, -1.169, 12.467], [-4.137, -4.677, 12.467], [-4.889, -8.185, 12.467], [-6.018, 1.169, 12.467], [-6.77, -2.339, 12.467], [-7.522, -5.847, 12.467], [-8.274, -9.354, 12.467], [-8.65, 3.508, 12.467], [-9.403, 0.0, 12.467], [-10.155, -3.508, 12.467], [-10.907, -7.016, 12.467], [-12.035, 2.339, 12.467], [-12.788, -1.169, 12.467], [-13.54, -4.677, 12.467], [-1.379, -1.559, 9.771], [-4.764, -2.728, 9.771], [-5.516, -6.236, 9.771], [-6.268, -9.744, 9.771], [-7.397, -0.39, 9.771], [-8.149, -3.898, 9.771], [-8.901, -7.406, 9.771], [-4.012, 0.78, 9.771], [-10.029, 1.949, 9.771], [-10.782, -1.559, 9.771], [-11.534, -5.067, 9.771], [-6.644, 3.118, 9.771], [-13.414, 0.78, 9.771], [-14.167, -2.728, 9.771], [-14.919, -6.236, 9.771], [0.0, 0.0, 7.0], [-3.385, -1.169, 7.0], [-4.137, -4.677, 7.0], [-4.889, -8.185, 7.0], [-6.018, 1.169, 7.0], [-6.77, -2.339, 7.0], [-7.522, -5.847, 7.0], [-8.274, -9.354, 7.0], [-8.65, 3.508, 7.0], [-9.403, 0.0, 7.0], [-10.155, -3.508, 7.0], [-10.907, -7.016, 7.0], [-12.035, 2.339, 7.0], [-12.788, -1.169, 7.0], [-13.54, -4.677, 7.0]]}, "structure_after_dft": {"cell_A": [[-11.283, 5.847, 0.0], [-5.642, -11.693, 0.0], [0.0, 0.0, 29.468]], "symbols": ["Se", "Se", "Pd", "Pd", "Se", "Se", "Se", "Se", "Pd", "Pd", "Se", "Se", "Se", "Se", "Pd", "Pd", "Se", "Se", "Se", "Se", "Pd", "Pd", "Se", "Se", "Se", "Se", "Pd", "Pd", "Se", "Se", "Tl", "Tl", "Tl", "Tl", "Tl", "Tl", "Tl", "Tl", "Tl", "Tl", "Tl", "Tl", "Tl", "Tl", "Tl", "Tl", "Tl", "Tl", "Tl", "Tl", "Tl", "Tl", "Tl", "Tl", "Tl", "Tl", "Tl", "Tl", "Tl", "Tl", "Tl", "Tl", "Tl", "Tl", "Tl", "Tl", "Tl", "Tl", "Tl", "Tl", "Tl", "Tl", "Tl", "Tl", "Tl", "Tl", "Tl", "Tl", "Tl", "Tl", "Tl", "Tl", "Tl", "Tl", "Tl", "Tl", "Tl", "Tl", "Tl", "Tl", "Tl", "Tl", "Tl", "Tl", "Tl", "Tl", "Tl", "Tl", "Tl", "Tl", "Tl", "Tl", "Tl", "Tl", "Tl"], "positions_A": [[-11.425, -5.39, 22.065], [-9.889, -2.502, 22.166], [-9.274, -4.645, 21.163], [-6.425, -1.724, 21.344], [-8.674, -1.03, 20.694], [-7.021, -3.943, 20.513], [-11.461, 0.448, 22.315], [-9.853, 3.407, 22.3], [-9.294, 1.191, 21.462], [-6.448, 4.124, 21.246], [-8.727, 4.807, 20.66], [-7.097, 1.866, 20.663], [-5.877, -5.383, 22.117], [-4.28, -2.477, 22.231], [-3.66, -4.661, 21.371], [-0.772, -1.74, 21.514], [-2.979, -1.063, 20.756], [-1.387, -3.976, 20.79], [-5.814, 0.483, 22.194], [-4.23, 3.434, 22.026], [-3.638, 1.191, 21.338], [-0.795, 4.106, 21.239], [-2.979, 4.816, 20.36], [-1.394, 1.831, 20.584], [-0.193, 0.481, 22.308], [1.328, 3.393, 22.235], [1.97, 1.195, 21.424], [4.844, 4.122, 21.404], [2.602, 4.789, 20.68], [4.179, 1.906, 20.657], [-0.103, -0.009, 18.122], [-3.402, -1.217, 17.77], [-4.066, -4.644, 18.165], [-4.981, -8.195, 18.16], [-6.068, 1.167, 17.842], [-6.697, -2.208, 17.882], [-7.371, -5.767, 17.766], [-8.534, -9.313, 17.883], [-8.786, 3.422, 17.846], [-9.494, -0.023, 17.854], [-10.064, -3.609, 18.206], [-11.191, -7.016, 18.219], [-12.053, 2.333, 17.805], [-12.698, -1.272, 17.908], [-13.652, -4.686, 17.786], [-1.379, -1.559, 15.173], [-4.764, -2.728, 15.173], [-5.516, -6.236, 15.173], [-6.268, -9.744, 15.173], [-7.397, -0.39, 15.173], [-8.149, -3.898, 15.173], [-8.901, -7.406, 15.173], [-4.012, 0.78, 15.173], [-10.029, 1.949, 15.173], [-10.782, -1.559, 15.173], [-11.534, -5.067, 15.173], [-6.644, 3.118, 15.173], [-13.414, 0.78, 15.173], [-14.167, -2.728, 15.173], [-14.919, -6.236, 15.173], [0.0, 0.0, 12.531], [-3.385, -1.169, 12.531], [-4.137, -4.677, 12.531], [-4.889, -8.185, 12.531], [-6.018, 1.169, 12.531], [-6.77, -2.339, 12.531], [-7.522, -5.847, 12.531], [-8.274, -9.354, 12.531], [-8.65, 3.508, 12.531], [-9.403, 0.0, 12.531], [-10.155, -3.508, 12.531], [-10.907, -7.016, 12.531], [-12.035, 2.339, 12.531], [-12.788, -1.169, 12.531], [-13.54, -4.677, 12.531], [-1.379, -1.559, 9.922], [-4.764, -2.728, 9.922], [-5.516, -6.236, 9.922], [-6.268, -9.744, 9.922], [-7.397, -0.39, 9.922], [-8.149, -3.898, 9.922], [-8.901, -7.406, 9.922], [-4.012, 0.78, 9.922], [-10.029, 1.949, 9.922], [-10.782, -1.559, 9.922], [-11.534, -5.067, 9.922], [-6.644, 3.118, 9.922], [-13.414, 0.78, 9.922], [-14.167, -2.728, 9.922], [-14.919, -6.236, 9.922], [0.0, 0.0, 7.238], [-3.385, -1.169, 7.238], [-4.137, -4.677, 7.238], [-4.889, -8.185, 7.238], [-6.018, 1.169, 7.238], [-6.77, -2.339, 7.238], [-7.522, -5.847, 7.238], [-8.274, -9.354, 7.238], [-8.65, 3.508, 7.238], [-9.403, 0.0, 7.238], [-10.155, -3.508, 7.238], [-10.907, -7.016, 7.238], [-12.035, 2.339, 7.238], [-12.788, -1.169, 7.238], [-13.54, -4.677, 7.238]]}}], "notes_on_the_results": {"why_null": "Values of electron_barrier_eV and hole_barrier_eV that aren't known to be sound are left out."}, "run_times": ["starting structure from the learned potential PET-MAD, 2 runs (90 to 105 atoms): 52 to 53 s each on 16 vCPUs (AMD EPYC).", "r²SCAN+rVV10 relaxation in our DFT code (90 atoms): 1,971 s on 16 vCPUs (Intel Xeon).", "r²SCAN+rVV10 single point in our DFT code, 2 runs (90 to 105 atoms): 142 to 249 s each on 60 vCPUs (AMD EPYC).", "r²SCAN+rVV10 single points on the whole and its two parts in our DFT code (90 atoms): 473 s on 16 vCPUs (AMD EPYC).", "r²SCAN+rVV10 relaxation in our DFT code (105 atoms): 872 s on 60 vCPUs (AMD EPYC).", "r²SCAN+rVV10 single points on the whole and its two parts in our DFT code (105 atoms): 290 s on 60 vCPUs (AMD EPYC).", "single point in r²SCAN+rVV10, in our DFT code, 2 runs (60 to 75 atoms): 55 to 164 s each on 16 vCPUs (AMD EPYC, Intel Xeon)."]}